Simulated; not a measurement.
{"formula": "Li4NiOsO6", "space_group": "C2", "property": "magnetic ground state among collinear orders", "method": {"name": "r²SCAN+U (U = 2.4 eV on Ni)", "program": "dft", "known_error": "On oxides and halides with a U in our tests, it told rightly whether a magnet has a net moment or is an antiferromagnet in 158 of 184, missed measured ordered moments by 0.3 μB on average, and gave an order to 10 of 11 that really have none. Its competing phases and elements may have used any of our builds. Put on one zero, their energies agreed within 0.13 meV per atom in nine of ten, but about one magnetic run in fifty ended in another state."}, "notes": ["The moments are spins alone, and a site's is that within a sphere whose radius is about 0.4 of its atom's shortest bond. That holds only a third to three quarters of a 4d or 5d ion's spin.", "A label such as O1 counts that element's sites, in the structure's order.", "The values with spin–orbit coupling rest on a further run, with no atom moved and the spins started along c. All the others leave it out.", "The magnetic orders were compared without spin–orbit coupling, which is strong on Os, and can change which is lowest."], "caution": "Some of these results are doubtful; see the notes after them.", "structure": {"cell": {"a": 5.071, "b": 8.829, "c": 5.033, "beta": 109.72}, "sites": [["Li", "2a", 0, 0, 0], ["Li", "2a", 0, 0.3175, 0], ["Li", "2a", 0, 0.6764, 0], ["Li", "2b", 0, 0.1672, 0.5], ["Ni", "2b", 0, 0.8291, 0.5], ["Os", "2b", 0, 0.497, 0.5], ["O", "4c", 0.2296, 0.6562, 0.7354], ["O", "4c", 0.2348, 0.4936, 0.2751], ["O", "4c", 0.2393, 0.3422, 0.7384]], "relaxed_in": "r²SCAN+U (U = 2.4 eV on Ni)", "starting_structure": "a calculated one from the Open Quantum Materials Database"}, "values": {"magnetic_order": "antiferromagnetic", "kind_of_order_is_decided_in_this_method": true, "net_moment_μB_per_formula_unit": 0.0, "site_moments_μB": {"Ni": [1.62, -1.62], "Os": [0.94, -0.94], "O1": [0.06, -0.06], "O2": [0.05, -0.05], "O3": [0.15, -0.15]}, "with_spin_orbit": {"sizes_of_spin_moments_μB": {"Ni": 1.63, "Os": 0.88}}, "without_it_on_the_same_k_points": {"sizes_of_spin_moments_μB": {"Ni": 1.62, "Os": 0.94}}, "list_of_orders": [{"order": "the ground state's order (spins opposed in 1/3 of the Ni–Os pairs at 2.93 Å and none at 5.03 Å)", "energy_meV_per_magnetic_atom": -6.8}, {"order": "spins opposed in 1/3 of the Ni–Os pairs at 2.93 Å and all at 5.03 Å", "energy_meV_per_magnetic_atom": -5.3}, {"order": "parallel spins", "energy_meV_per_magnetic_atom": 0}, {"order": "spins opposed in 1/3 of the Ni–Os pairs at 2.93 Å and 1/4 at 5.03 Å", "energy_meV_per_magnetic_atom": 2.4}, {"order": "Ni opposed to Os (spins opposed in all of the Ni–Os pairs at 2.93 Å and all at 5.03 Å)", "energy_meV_per_magnetic_atom": 19.3}]}, "ground_state": {"method": "r²SCAN+U", "program": "dft", "energy_above_hull_meV_per_atom": 4}, "notes_on_the_results": {"notes": ["By their coarse meshes of k-points, the list's energies can be several meV off.", "Spins are opposed in 1/3 of the Ni–Os pairs at 2.94 Å. The spins form (010) layers 1.5 to 2.9 Å apart, two up and two down.", "This is the lowest state found from 14 collinear starts. The list's distances and energies, per Ni or Os atom, are from rougher runs with fewer k-points, on the structure relaxed from parallel spins. With the two compared states relaxed and with the full k-points, this state lies 11.5 meV per Ni or Os atom below parallel spins. The list leaves out further states, from +10.0 up.", "The electrons with a U may settle in several states, and this is the lowest that a search found in this cell.", "The crystal has moments on Os, which has no U, and in our tests on such compounds so narrow a gap in r²SCAN+U was typically a seventh of HSE06's."]}}